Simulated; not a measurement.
{"formula": "BaTcO3", "space_group": "P6_3/mmc", "property": "electronic permittivity and Born charges", "method": {"name": "HSE06 perturbation theory, with the ions held, on the structure from r²SCAN, in its magnetic order", "program": "dft", "known_error": "In our tests of HSE06 on 15 magnetic insulators, beside four in which it gave no value or didn't finish, the electronic permittivity was typically 6% from the measured one, and no crystal's mean error was much over 10%, except in two compounds of Eu, whose values were 20 and 51% too high, but no tested crystal had a moment on a 4d or 5d metal."}, "notes": ["The indices and the reflectance, at normal incidence, hold well below the gap and above the vibrations, and the polarisability is by Clausius and Mossotti's relation. A single permittivity is a mean over directions, and the single index and the reflectance follow from the mean electronic permittivity. The principal indices are listed lowest first, and the birefringence is their spread.", "Tensors have x along a and y in the plane of a and b, and a Born tensor is that of the atom at its site's listed position, with a row for each direction of the field. An element's sites are numbered in the structure's order.", "The structure's stability wasn't tested in HSE06.", "The remaining notes are on the crystal's structure and ground state.", "r²SCAN can choose the wrong magnetic order, or give one to a crystal that really has none."], "caution": "The crystal's structure or ground state is in some doubt; see the notes after the results.", "structure": {"cell": {"a": 5.773, "c": 14.093}, "sites": [["Ba", "2b", 0, 0, 0.25], ["Ba", "4f", "1/3", "2/3", 0.0921], ["Tc", "2a", 0, 0, 0], ["Tc", "4f", "1/3", "2/3", 0.6583], ["O", "6h", 0.5109, 0.0218, 0.25], ["O", "12k", 0.1654, 0.3308, 0.5807]], "relaxed_in": "r²SCAN", "starting_structure": "a calculated one from the Materials Project"}, "values": {"electronic_permittivity": 6.05, "refractive_index": 2.46, "principal_refractive_indices": [2.396, 2.396, 2.583], "birefringence": 0.187, "reflectance_below_the_gap": 0.178, "electronic_polarisability_Å3_per_formula_unit": 10.2, "electronic_permittivity_tensor": [[5.74, 0, 0], [0, 5.74, 0], [0, 0, 6.67]], "born_charges_e": [{"site": "Ba1", "mean": 2.77, "tensor": [[2.8, 0, 0], [0, 2.8, 0], [0, 0, 2.73]]}, {"site": "Ba2", "mean": 2.99, "tensor": [[3.05, 0, 0], [0, 3.05, 0], [0, 0, 2.85]]}, {"site": "Tc1", "mean": 6.22, "tensor": [[6.21, 0, 0], [0, 6.21, 0], [0, 0, 6.24]]}, {"site": "Tc2", "mean": 4.9, "tensor": [[4.43, 0, 0], [0, 4.43, 0], [0, 0, 5.85]]}, {"site": "O1", "mean": -2.38, "tensor": [[-1.51, 0, 0], [0, -2.8, 0], [0, 0, -2.85]]}, {"site": "O2", "mean": -2.94, "tensor": [[-1.57, 0, 0], [0, -4.27, -1.77], [0, -2.07, -2.97]]}]}, "ground_state": {"method": "r²SCAN", "program": "dft", "energy_above_hull_meV_per_atom": 0, "magnetic_order": "antiferromagnetic"}, "notes_on_the_results": {"notes": ["The remaining notes are on the crystal's structure and ground state.", "Without a U, the gap in r²SCAN of a compound with moments on an open d shell can be several times too narrow."]}, "run_times": {"this_property": ["HSE06 single point (30 atoms, 18 k-points, spin-polarised): 77 s on 16 vCPUs (Intel Xeon).", "HSE06 DFPT permittivity and Born charges with their ground state (30 atoms, 18 k-points, further k-points of its own for the field's response, spin-polarised): 13 min on 32 vCPUs (Intel Xeon).", "Together these used 7.2 vCPU-hours."]}}